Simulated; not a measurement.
{"formula": "Th2Re2Si2C", "space_group": "C2/m", "property": "plasma frequency and Fermi velocity", "method": {"name": "r²SCAN", "program": "The DFT code and BoltzTraP2 26.3.1", "known_error": "In our tests on 28 metals, its plasma frequencies missed the measured ones by 13% in the median and were mostly too high, most of all in the magnets Fe and FeSn, at 1.7 and 2.6 times the measured."}, "notes": ["BoltzTraP2 interpolated the bands from 466 irreducible k-points. The sums over the Fermi surface are at 300 K, without spin–orbit coupling. The plasma frequency is Drude's, unscreened. All electrons are taken to have one mean free path λ, which isn't calculated. Correlations that make electrons heavier are left out."], "values": {"plasma_frequency_eV": 1.64, "rms_fermi_velocity_1e5_m_per_s": 2.66, "resistivity_times_mean_free_path_1e-16_ohm_m2": 54.1, "lowest_plasma_frequency_eV": 1.45, "highest_plasma_frequency_eV": 1.97, "resistivity_times_mean_free_path_along_best_axis_1e-16_ohm_m2": 37.2, "resistivity_times_mean_free_path_along_worst_axis_1e-16_ohm_m2": 73.2}, "structure": {"cell": {"a": 11.156, "b": 4.236, "c": 7.018, "beta": 128.49}, "sites": [["Th", "4i", 0.4381, 0, 0.1736], ["Re", "4i", 0.2065, 0, 0.3075], ["Si", "4i", 0.1608, 0, 0.6076], ["C", "2a", 0, 0, 0]], "relaxed_in": "r²SCAN", "starting_structure": "a calculated one from the Open Quantum Materials Database"}, "ground_state": {"method": "r²SCAN", "program": "dft", "energy_above_hull_meV_per_atom": 0, "magnetic_order": "none"}, "notes_on_the_results": {"notes": ["The plasma frequency is 1.97 eV normal to the ab plane, 1.46 along b and 1.45 along a, with a root mean square of 1.64. On their own k-mesh, these sums have 0.27 states per eV and atom at the Fermi level.", "The resistivity times λ is 37.2 × 10⁻¹⁶ Ω m² at 3° from the normal to the ab plane, 66.9 at 3° from a and 73.2 along b, with a harmonic mean of 54.1."]}, "run_times": {"this_property": ["r²SCAN single point with band energies, 3 runs (7 atoms, 360 k-points): from 9 s (bands at 320 k-points) to 11 s (bands at 466 k-points) on 16 vCPUs (AMD EPYC), summing to 30 s.", "BoltzTraP2, band interpolation and Boltzmann transport, 2 runs (7 atoms, 5 bands): 2 s (164 irreducible k-points) and 3 s (466 irreducible k-points) on 4 vCPUs (AMD EPYC).", "Together these used 8.3 vCPU-minutes."]}}